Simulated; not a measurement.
{"formula": "TlPdRhF6", "space_group": "P312", "property": "orbital make-up of the electronic states", "method": {"name": "r²SCAN, with Löwdin's projections of the states", "program": "our DFT code", "known_error": "In our tests on 61 crystals, our DFT code and VASP agreed within 0.05 eV on a centre and 1 point on a share nine times in ten, but another choice of orbitals often changes a share by 10 to 60% of itself, and typically moves a centre by 0.1 eV, or by 0.3 for an early metal's d and 0.7 for a metal's p."}, "notes": ["Our DFT code projects the states on free atoms' orbitals, made orthogonal by Löwdin's method, and our own script averages over energy, so counts and shares are approximate.", "A shell's centre is the mean energy of the middle 80% of its filled states, over all its element's atoms, and its marks are the means around their 10% and 90% points. Its count includes its share of the bonds, so a formally empty shell has one too.", "What a shell has below the lowest energy that is counted, as in the 2s bands of N, O and F, is left out, so its count can be short.", "Energies are from the valence-band top, and states are counted down to −12 eV, or −17 for Tl 6s. A shell may have gaps between its marks, so its centre is a mean and needn't be a level. Weight in a distant band can pull a mark far out, and the centre too.", "The shares of the highest filled and the lowest empty state are means over any states that are degenerate with them. Those within 0.3 eV can differ, since a flatter band nearby can outweigh that state.", "The rest of the states lies in shells that aren't named, such as most elements' outer s, or in no orbital, as between the atoms. Most metals' empty p shells aren't projected on, so their neighbours' counts and shares take in part of that weight.", "These states are calculated without spin–orbit coupling, which would split Tl 6p.", "The remaining notes are on the crystal's structure and ground state.", "r²SCAN can choose the wrong magnetic order, or give one to a crystal that really has none."], "caution": "The crystal's structure or ground state is in some doubt; see the notes after the results.", "structure": {"cell": {"a": 5.55, "c": 5.955}, "sites": [["Tl", "1a", 0, 0, 0], ["Pd", "1d", "1/3", "2/3", 0.5], ["Rh", "1f", "2/3", "1/3", 0.5], ["F", "6l", 0.3745, 0.0278, 0.6837]], "relaxed_in": "r²SCAN", "starting_structure": "a calculated one from the Alexandria database"}, "values": {"filled_shells": {"Tl 6s": {"electrons_per_atom": 1.9, "centre_eV": -2.62, "lower_mark_eV": -5.8, "upper_mark_eV": -1.3}, "Tl 6p": {"electrons_per_atom": 0.3, "centre_eV": -4.49, "lower_mark_eV": -6.1, "upper_mark_eV": -0.8}, "Pd 4d": {"electrons_per_atom": 8.3, "centre_eV": -2.16, "lower_mark_eV": -5.6, "upper_mark_eV": -1.0}, "Rh 4d": {"electrons_per_atom": 7.1, "centre_eV": -1.91, "lower_mark_eV": -6.1, "upper_mark_eV": -0.2}, "F 2p": {"electrons_per_atom": 5.6, "centre_eV": -4.53, "lower_mark_eV": -6.1, "upper_mark_eV": -2.2}}, "shares_within_0.3_eV_of_the_valence_band_top_percent": {"Rh 4d": 67, "F 2p": 25, "Pd 4d": 5, "Tl 6s": 1, "the rest": 1}, "shares_within_0.3_eV_of_the_conduction_band_bottom_percent": {"Pd 4d": 72, "F 2p": 19, "Rh 4d": 4, "Tl 6p": 1, "Tl 6s": 1, "the rest": 4}, "shares_of_the_highest_filled_state_percent": {"Rh 4d": 52, "F 2p": 32, "Tl 6s": 8, "Pd 4d": 7, "the rest": 1}, "shares_of_the_lowest_empty_state_percent": {"Pd 4d": 71, "F 2p": 19, "Rh 4d": 5, "Tl 6p": 1, "the rest": 4}}, "ground_state": {"method": "r²SCAN", "program": "our DFT code", "energy_above_hull_meV_per_atom": 26, "magnetic_order": "antiferromagnetic"}, "notes_on_the_results": {"notes": ["The remaining notes are on the crystal's structure and ground state.", "Without a U, the gap in r²SCAN of a compound with moments on an open d shell can be several times too narrow."]}, "run_times": {"this_property": ["Our DFT code, r²SCAN single point with density of states (18 atoms, 75 k-points, 720-point k-mesh for the density of states, spin-polarised): 59 s on 16 vCPUs (Intel Xeon)."]}}